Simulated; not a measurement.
{"formula": "EuTiO3", "space_group": "Pm-3m", "property": "magnetic ordering temperature, exchange couplings and magnons", "method": {"name": "r²SCAN+U (U = 5.4 eV on Eu) linear response, with a classical Monte Carlo", "program": "The DFT code and UppASD 6.0.2"}, "notes": ["These values belong to the calculated collinear order, which may well not be the real one, and another order would have others.", "The spins are turned slightly, with all the electrons free to relax, and the energy is mapped on E = −Σ J e·e over pairs of unit vectors, so a positive J favours parallel spins.", "The model leaves out anisotropy, which can hold a collinear order against a small gain.", "The Curie–Weiss temperature is much rougher than an ordering temperature, and can have the wrong sign where couplings compete.", "A coupling's neighbours are the number of such pairs that an atom of its first site has, on average.", "The remaining notes are on the crystal's structure and ground state.", "A real form can lie above another if it is made at high pressure or temperature. DFT can also misrank two forms, as r²SCAN puts rutile above anatase, and hcp Co above bcc.", "r²SCAN can make the volume of a compound of divalent Eu 5% too small.", "r²SCAN can choose the wrong magnetic order in a metal."], "caution": "Some of these results are doubtful; see the notes after them.", "values": {"neel_temperature_K": null, "mean_field_temperature_K": null, "curie_weiss_temperature_K": 12, "model_keeps_the_order": false, "magnon_bandwidth_meV": null, "mean_spins_with_what_they_induce_μB": {"Eu": 7.0}, "chief_couplings": [{"pair": "Eu–Eu", "distance_Å": 3.9, "neighbours": 6, "spins": "opposed", "J_meV": 0.18}, {"pair": "Eu–Eu", "distance_Å": 5.51, "neighbours": 12, "spins": "parallel", "J_meV": 0.17}, {"pair": "Eu–Eu", "distance_Å": 6.75, "neighbours": 8, "spins": "opposed", "J_meV": -0.01}]}, "measured": ["Measured: Curie-Weiss temperature 3.8 K (perovskite)."], "structure": {"cell": {"a": 3.899}, "sites": [["Eu", "1a", 0, 0, 0], ["Ti", "1b", 0.5, 0.5, 0.5], ["O", "3c", 0, 0.5, 0.5]], "relaxed_in": "r²SCAN", "starting_structure": "a measured one from the Crystallography Open Database"}, "ground_state": {"method": "r²SCAN", "program": "dft", "energy_above_hull_meV_per_atom": 15, "magnetic_order": "antiferromagnetic", "kind_of_order_is_decided_in_this_method": false}, "notes_on_the_results": {"notes": ["Europium's couplings are weak, so they can be sensitive to the PAW data, to the U, and to the orbitals on which that acts, which here are orthogonalised pseudo-atomic ones.", "In this calculation it is an insulator, with a gap of 0.68 eV. That is judged on a k-mesh, between whose points so narrow a gap may close.", "All of one atom's couplings add up to: Eu +1.02 meV. In such a sum each counts as positive where it favours this order. The model fades them out between 7 and 14 Å, and each sum is of the faded ones, though the chief couplings are given whole. In the model, parallel spins lie 1.0 meV per spin below this order, with the structure held.", "Cooled in UppASD, the model ends in another collinear order, 1.0 meV per spin below this order. That gain is 66.5% of the cooled state's energy. In that state the Eu–Eu pairs at 3.90 Å that are opposed in this order have a mean cosine of +1.00, and the Eu–Eu pairs at 6.75 Å that are opposed in this order have a mean cosine of +1.00.", "In a classical Monte Carlo (UppASD) the cooled state orders at 9.9 K, against 12 K in mean field. Since that state isn't the collinear order that was calculated, neither of its temperatures is given as a value. Couplings from small turns may not hold so far from the calculated order, so they suggest only that turning some spins would lower it.", "The response is on a k-mesh of 216 points, with a smearing of 0.05 eV.", "The remaining notes are on the crystal's structure and ground state.", "The crystal lies 15 meV per atom above another structure of this formula, one built by analogy with a form of CaTiO₃, in space group Pnma.", "The magnetic order is undecided, since the lowest states are too close to rank with confidence.", "r²SCAN puts europium's filled 4f states too high, which often closes a gap. In that functional the crystal's electrons nearly fill whole bands, so the real one may well be a semiconductor."]}, "run_times": {"this_property": ["r²SCAN+U single point (10 atoms, 5×5×5 k-mesh, spin-polarised, light settings): 10 s on 4 vCPUs (AMD EPYC).", "r²SCAN+U single point with exchange couplings (10 atoms, 6×6×6 k-mesh, spin-polarised): 9.0 min on 4 vCPUs (Intel Xeon).", "UppASD, classical Heisenberg Monte Carlo temperature scan with the model's ground state (2 spins and 178 couplings per cell, supercells of some thousands of spins): 2.0 min on 2 vCPUs (AMD EPYC).", "Together these used 41 vCPU-minutes."]}}